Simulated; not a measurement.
{"formula": "EuSn", "space_group": "Cmcm", "property": "optical response and colour of a metal", "method": {"name": "r²SCAN", "program": "dft", "known_error": "In our tests on 21 metals, its reflectance near 633 nm missed the measured one by 4 percentage points in the median, but by 19 to 28 in copper, TiN and AuAl₂, and in an earlier test by 38 in VN."}, "notes": ["The spectrum is that of independent particles, without local fields or spin–orbit coupling. The free electrons' damping isn't calculated, but taken as 0.1 eV. The transitions between bands are smeared by 0.1 eV, and their lifetimes, which would smooth peaks and dips, are left out.", "A reflectance is a flat surface's at normal incidence, and the colour is that of its mirror reflection in daylight. They and ε are means over polarisations. The film is free-standing and has that mean ε, and the sunlight is AM1.5G. The sphere is far smaller than the wavelength, and a value for a range is a mean over photon energy.", "These are the figures of the magnetic order that is given, and can change much with that order. The plasma energy and colour can be far off if the moments are false. r²SCAN misplaces the f levels of Eu, so the transitions from or to them are unreliable.", "The lowest plasmon is taken as the first energy at which ε₁ rises through zero with an ε₂ under 2, or under 5 if that zero is sharp. The strongest peak of energy loss can lie far higher. Over 8 eV ε₁ often grazes zero, so the plasmon can be many eV wide, and another zero could have counted. Its energy hasn't been tested against measurement.", "The remaining notes are on the crystal's structure and ground state.", "r²SCAN puts Eu's filled 4f levels too high, which narrows the gap of a compound of divalent Eu or closes it, and its volume can be 5% too small.", "r²SCAN can choose the wrong magnetic order in a metal."], "caution": "The crystal's structure or ground state is in some doubt; see the notes after the results.", "structure": {"cell": {"a": 4.908, "b": 11.827, "c": 4.443}, "sites": [["Eu", "4c", 0, 0.1352, 0.25], ["Sn", "4c", 0, 0.4185, 0.25]], "relaxed_in": "r²SCAN", "starting_structure": "a calculated one from the Materials Project"}, "values": {"unscreened_plasma_energy_of_free_electrons_eV": 2.43, "least_unscreened_plasma_energy_over_polarisations_eV": 1.83, "polarisation_of_plasmon_and_onset": "along c", "lowest_plasmon_eV": 11.86, "interband_onset_eV": null, "reflectance_percent": {"450 nm": 44, "550 nm": 40, "633 nm": 39, "650 nm": 39}, "permittivity_at_633_nm": {"ε1": 10, "ε2": 12}, "interband_ε2": {"0.5 eV": 22, "0.75 eV": 14, "1 eV": 9.3, "1.25 eV": 7.5, "1.5 eV": 8.3, "2 eV": 12, "3 eV": 14, "5 eV": 7.0}, "colour_CIELAB": {"L*": 70, "a*": -1, "b*": -4, "C*": 4}, "sunlight_absorbed_by_an_opaque_piece_percent": 60, "daylight_through_a_10_nm_film_percent": 31, "width_of_hyperbolic_range_eV": 0.0, "absorption_of_a_small_sphere_in_water_um2_per_um3": {"400 to 700 nm": 11, "700 to 1350 nm": 6.3}, "mean_interband_ε2_from_800_to_2500_nm": 11}, "ground_state": {"method": "r²SCAN", "program": "dft", "energy_above_hull_meV_per_atom": 0, "magnetic_order": "ferromagnetic"}, "notes_on_the_results": {"notes": ["The free electrons' plasma energy is 2.43 eV (2.5 along a, 1.8 along b and 2.9 along c). The plasmon is given for light polarised along c, where the crystal conducts best. That polarisation's ε₁ first rises through zero at 0.94 eV, but with an ε₂ of 13 that is too damped to count as a plasmon. The lowest zero that is sharp, or has little loss, is the plasmon at 11.86 eV.", "Up to 8 eV, the mean ε₂ of the transitions between bands has a local peak of 14 at 3.0 eV. For light polarised along c, the ε₂ of the transitions between bands is already over 1 at 0.3 eV, the lowest energy that is looked at, so no onset is given. A clear window, in which it stays under 1 just above the plasmon, is looked for only where the plasmon lies under 5 eV.", "At 633 nm, by axis, ε is 5.7 + 8.5i along a, 11 + 9.7i along b and 14 + 17i along c. Depending on the polarisation, it reflects 33% along a, 37% along b and 46% along c, a contrast of 13 points.", "Between 0.5 and 5 eV, a small sphere of it in water absorbs with its most prominent peak at 1.04 eV, where its cross-section for each volume is 7.4 μm² per μm³ and ε is 2.3 + 9.3i for the polarisation that absorbs most. By 5 eV that cross-section has risen further, to 72. The sphere's plasmon needs ε₁ near −3.5 and a small ε₂.", "From 2.46 eV to 4.28 eV, ε₁ is negative for one polarisation and positive for another, and that is the widest of several such stretches. But to count as hyperbolic it has to be larger in size than ε₂ in both, and no such range is 0.05 eV wide. Within that stretch it comes nearest at 3.60 eV, where ε is 4.3 + 12i along a, −3.6 + 10i along b and −1.5 + 10i along c.", "The remaining notes are on the crystal's structure and ground state.", "Spin–orbit coupling takes the ground state's density of states at the Fermi level from 0.68 to 1.29 per eV per atom. So large a change may come from a sharp peak, and is then unreliable."]}, "run_times": {"this_property": ["r²SCAN single point with independent-particle optics (4 atoms, 1,600 k-points, 60 empty bands, spin-polarised): 7.9 min on 16 vCPUs (AMD EPYC)."]}}